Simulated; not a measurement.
{"material": "amorphous La₉₀Zr₁₀ oxynitride with 39% N", "nominal_atomic_percent": {"La": 39.18, "N": 22.02, "O": 34.44, "Zr": 4.35}, "how_its_cells_were_made": "The learned potential PET-MAD-S 1.6 cooled 6 melts of about 101 atoms (starting temperature 3800 to 4100 K) at 83 to 270 K/ps, with its pressure corrected to DFT's, to 45% of their starting temperature, and then to 300 K in a few ps. VASP, in r²SCAN+rVV10 without spin, then relaxed each glass's atoms and volume at 0 K. Springs kept the hot anions from pairing. So fast a quench leaves more disorder than a real glass has, and the composition may really crystallise or unmix.", "cell": "Number 3 of 6. One cell's values scatter about the glass's.", "atoms_in_the_cell": {"La": 40, "N": 22, "O": 35, "Zr": 4}, "structure": {"method": "A learned potential's quench, last relaxed in r²SCAN+rVV10 by our DFT code.", "cubic_cell_side_angstrom": 12.261, "positions_angstrom": {"La": [[2.97, 7.83, 2.85], [9.24, 10.72, 2.71], [0.97, 3.01, 5.28], [10.68, 0.06, 5.53], [3.65, 7.65, 8.81], [10.7, 6.38, 8.86], [5.62, 10.43, 2.19], [7.46, 7.45, 2.94], [7.34, 4.96, 6.66], [7.25, 10.82, 6.02], [1.33, 6.43, 6.09], [1.25, 4.06, 8.99], [3.22, 1.34, 10.95], [5.01, 4.66, 9.57], [7.4, 8.17, 8.62], [6.71, 1.24, 8.85], [4.0, 2.55, 7.03], [3.23, 11.95, 4.97], [6.33, 3.84, 0.92], [9.83, 8.36, 5.69], [0.64, 10.63, 2.3], [12.13, 11.93, 11.36], [9.9, 2.43, 7.86], [11.84, 6.25, 2.65], [9.44, 8.17, 11.8], [6.78, 1.55, 4.82], [0.22, 9.41, 8.71], [10.04, 3.68, 3.99], [2.61, 4.56, 0.53], [3.94, 1.42, 2.21], [8.96, 0.98, 0.25], [5.37, 7.31, 12.08], [0.29, 1.81, 2.08], [6.72, 10.82, 11.32], [4.52, 4.51, 4.0], [1.11, 7.27, 11.32], [11.3, 3.6, 11.75], [3.3, 10.26, 11.5], [5.0, 7.77, 5.7], [4.18, 10.87, 8.16]], "N": [[0.8, 1.8, 11.86], [0.11, 2.19, 7.5], [7.65, 11.7, 1.15], [8.28, 0.23, 10.4], [11.35, 1.91, 4.27], [8.94, 9.75, 7.33], [7.21, 3.67, 8.87], [8.48, 0.39, 7.48], [5.1, 8.9, 10.3], [3.33, 2.93, 9.35], [11.28, 11.75, 8.83], [1.3, 11.36, 6.55], [0.62, 5.0, 11.25], [11.44, 10.36, 4.42], [6.38, 5.18, 11.32], [8.09, 9.22, 4.22], [11.38, 8.17, 10.35], [11.11, 12.03, 1.26], [8.83, 6.58, 10.29], [11.81, 4.98, 4.77], [5.75, 9.42, 7.23], [5.09, 0.34, 6.86]], "O": [[2.35, 9.99, 3.98], [5.04, 12.09, 10.01], [8.64, 0.01, 4.36], [5.91, 2.74, 3.01], [3.5, 6.21, 10.77], [2.29, 4.31, 6.79], [11.26, 3.94, 1.83], [9.83, 7.37, 1.99], [4.34, 11.87, 0.71], [7.1, 8.66, 0.88], [8.54, 3.41, 12.13], [1.1, 10.2, 0.1], [4.74, 5.51, 1.75], [1.01, 6.38, 8.53], [8.4, 9.68, 10.19], [8.74, 3.14, 5.91], [5.72, 3.43, 5.84], [5.6, 6.33, 7.82], [3.2, 2.04, 4.9], [8.94, 6.7, 7.17], [1.57, 6.61, 1.39], [2.68, 8.46, 6.68], [1.93, 11.95, 9.68], [5.27, 12.14, 3.75], [2.13, 8.97, 9.85], [6.45, 6.0, 4.64], [5.23, 8.52, 3.52], [11.99, 8.35, 6.7], [3.95, 8.9, 0.96], [10.26, 4.05, 9.53], [2.35, 3.3, 2.43], [0.79, 7.8, 4.05], [3.32, 6.33, 4.66], [4.37, 2.81, 0.23], [1.92, 0.26, 2.83]], "Zr": [[9.24, 11.24, 8.84], [0.85, 9.57, 5.37], [8.19, 4.6, 10.46], [0.75, 0.34, 8.1]]}}, "density": {"method": "The volume that VASP's r²SCAN+rVV10 gave after the learned potential's quench.", "known_error": "It was 4% from the measured density (root mean square) in 45 oxide glasses and dense films.", "g_per_cm3": 6.12}, "thermal_conductivity": {"method": "Calculated by the harmonic theory of Allen and Feldman, in r²SCAN+rVV10 without spin, by our plane-wave PAW DFT code. That relaxed the cell's atoms again at its volume, to 0.003 eV/Å, and found its force constants by perturbation theory, at 500 eV and Γ. They were interpolated to 4×4×4 wavevectors, with the long-ranged forces of the Born charges. A mode's diffusivity sums its couplings to the others by the heat flux, and we gave that sum's delta function a Gaussian's standard deviation of 0.76 meV, which is four spacings of the lower half of the modes. The modes have Bose–Einstein statistics, and the structure is frozen at every temperature. Anharmonicity, the long free paths of sound waves, any electrons' heat and a film's interfaces are left out.", "known_error": "It usually reads low, and it failed its check on films. For about 55 bulk oxide glasses at room temperature, it gave a median 0.8 of the measured value, and 0.65 to 1.1 for eight in ten. About a quarter of those were measured as diffusivities, which we multiplied by our own heat capacities. For 19 oxide and nitride films the median was 0.8 too, but that range was 0.5 to 1.6, and it predicted the changes between one laboratory's films no better than assuming none. In–Zn and In–Ga–Zn oxides read 0.45 to 0.75, and no oxide of Hf or Zr could be checked. Other temperatures are nearly unchecked, and the cold values can be much lower still, as Si₃N₄'s was at 100 K.", "at_300_k_w_per_m_k": 0.682, "along_x_y_and_z_at_300_k_w_per_m_k": [0.634, 0.681, 0.731], "by_temperature_w_per_m_k": {"100 K": 0.412, "150 K": 0.531, "200 K": 0.605, "250 K": 0.651, "300 K": 0.682, "400 K": 0.717, "500 K": 0.735, "600 K": 0.746}}, "dielectric_response": {"method": "Perturbation theory in r²SCAN+rVV10 by our DFT code, on a shifted 2×2×2 mesh, with the ions' part from the harmonic modes at Γ. One soft mode can dominate that part in a cell.", "known_error": "These weren't themselves checked against measurements. In 356 oxide cells both constants were a median 2% above those of a method in VASP, whose static constant erred by about 25% against measured oxides. That one was 1.6 to 1.8 times too high for five of nine films with much La or Zr, and only 0.4 to 0.6 of the four highest measured constants, those of Nb₂O₅, SrTa₂O₆, LaLuO₃ and a bismuth borate.", "electronic_dielectric_constant": 5.64, "static_dielectric_constant": 27.4, "mean_born_charges_e": {"La": 3.96, "N": -3.44, "O": -2.85, "Zr": 4.22}}, "notes_on_the_results": {"remarks": ["2 of the 6 melts showed Bragg peaks at first, and ended amorphous only when cooled again, faster."]}, "run_times": ["r²SCAN+rVV10 relaxation, perturbation theory with a field and Allen–Feldman sums in our DFT code (101 atoms): 901 s on 16 vCPUs (AMD EPYC)."]}